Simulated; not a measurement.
{"formula": "YCuTe2", "space_group": "Pnma", "property": "effective masses", "method": {"name": "r²SCAN+rVV10 without spin–orbit coupling or phonons, as the bare bands' conductivity masses, averaged over each edge's carriers at 300 K", "program": "The DFT code and BoltzTraP2 26.3.1", "known_error": "In our tests against HSE06 with spin–orbit coupling, r²SCAN's mean masses were 8% off for the electrons of 12 semiconductors and 13% off for the holes of nine, which were mostly too light."}, "notes": ["A carrier's mass is the harmonic mean over directions.", "The distance to the next band is the least at one k-point, among the states within 0.1 eV of the edge.", "Spin–orbit coupling on its heavy atoms can change the masses markedly.", "Coordinates of k are in the reciprocal axes of the conventional cell.", "The remaining notes are on the crystal's structure and ground state.", "r²SCAN+rVV10 puts Cu's and Ag's filled d levels too high, so such a compound's gap is typically 0.6 to 1.1 eV too narrow, and can close.", "With spin–orbit coupling a gap in r²SCAN+rVV10 is usually too narrow, so it needn't be nearer the real one than the gap without."], "caution": "The crystal's structure or ground state is in some doubt; see the notes after the results.", "structure": {"cell": {"a": 14.896, "b": 4.314, "c": 6.944}, "sites": [["Y", "4c", 0.1241, 0.25, 0.0131], ["Cu", "4c", 0.4514, 0.25, 0.8434], ["Te", "4c", 0.2872, 0.25, 0.7387], ["Te", "4c", 0.453, 0.25, 0.2319]], "relaxed_in": "r²SCAN+rVV10", "starting_structure": "a guess, made by putting other elements into another crystal's structure, and relaxing or resizing it with learned potentials"}, "values": {"electron_mass_mₑ": 0.57, "electron_masses_by_direction_mₑ": {"along b": 0.29, "along a": 0.64, "along c": 4.3}, "electron_density_of_states_mass_mₑ": 2.1, "effective_density_of_conduction_states_at_300_K_per_cm3": 7.8e+19, "conduction_bottom_at": "near k = (0, 0, 0.25)", "distance_to_the_next_conduction_band_eV": 0.0, "hole_mass_mₑ": 0.44, "hole_masses_by_direction_mₑ": {"along b": 0.31, "along a": 0.51, "along c": 0.61}, "hole_density_of_states_mass_mₑ": 0.48, "effective_density_of_valence_states_at_300_K_per_cm3": 8.4e+18, "valence_top_at": "Γ", "distance_to_the_next_valence_band_eV": 0.0}, "ground_state": {"method": "r²SCAN+rVV10", "program": "dft", "energy_above_hull_meV_per_atom": 38, "magnetic_order": "none"}, "notes_on_the_results": {"notes": ["The conduction band comes within 0.02 eV of its bottom at Γ too.", "The remaining notes are on the crystal's structure and ground state.", "Another structure of this formula, one from the Materials Project in space group P2/m, lies 16 meV per atom below the crystal."]}, "run_times": {"this_property": ["r²SCAN+rVV10 single point with band energies, 6 runs (16 atoms, 64 k-points): from 15 s (bands at 32 k-points) to 58 s (bands at 320 k-points) on 16 vCPUs (Intel Xeon), summing to 4.1 min.", "BoltzTraP2, band interpolation and Boltzmann transport (16 atoms, 8 bands, 677 irreducible k-points): 9 s on 4 vCPUs (AMD EPYC).", "Together these used 67 vCPU-minutes."]}}